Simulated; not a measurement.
{"formula": "Ti7In3", "space_group": "C2/m", "property": "plasma frequency and Fermi velocity", "method": {"name": "r²SCAN", "program": "The DFT code and BoltzTraP2 26.3.1", "known_error": "In our tests on 28 metals, its plasma frequencies missed the measured ones by 13% in the median and were mostly too high, most of all in the magnets Fe and FeSn, at 1.7 and 2.6 times the measured."}, "notes": ["BoltzTraP2 interpolated the bands from 448 irreducible k-points. The sums over the Fermi surface are at 300 K, without spin–orbit coupling. The plasma frequency is Drude's, unscreened. All electrons are taken to have one mean free path λ, which isn't calculated. Correlations that make electrons heavier are left out.", "These are the figures of the magnetic order that is given, and can change much with that order.", "The remaining notes are on the crystal's structure and ground state.", "r²SCAN can give a metal moments that are too large, or that the real one lacks, and can choose the wrong order."], "structure": {"cell": {"a": 15.032, "b": 4.185, "c": 5.966, "beta": 99.29}, "sites": [["Ti", "2a", 0, 0, 0], ["Ti", "4i", 0.2023, 0, 0.587], ["Ti", "4i", 0.3994, 0, 0.214], ["Ti", "4i", 0.4105, 0, 0.7195], ["In", "2c", 0, 0, 0.5], ["In", "4i", 0.197, 0, 0.1023]], "relaxed_in": "r²SCAN", "starting_structure": "a calculated one from the Alexandria database"}, "values": {"plasma_frequency_eV": 1.58, "rms_fermi_velocity_1e5_m_per_s": 1.74, "resistivity_times_mean_free_path_1e-16_ohm_m2": 35.8, "lowest_plasma_frequency_eV": 1.36, "highest_plasma_frequency_eV": 1.77, "resistivity_times_mean_free_path_along_best_axis_1e-16_ohm_m2": 29.1, "resistivity_times_mean_free_path_along_worst_axis_1e-16_ohm_m2": 47.2}, "ground_state": {"method": "r²SCAN", "program": "dft", "energy_above_hull_meV_per_atom": 30, "magnetic_order": "antiferromagnetic"}, "notes_on_the_results": {"notes": ["The plasma frequency is 1.77 eV along b, 1.59 at 27° from [101] and 1.36 at 20° from [10−1], with a root mean square of 1.58. On their own k-mesh, these sums have 0.59 states per eV and atom at the Fermi level.", "The resistivity times λ is 29.1 × 10⁻¹⁶ Ω m² along b, 35.4 at 29° from [101] and 47.2 at 18° from [10−1], with a harmonic mean of 35.8."]}, "run_times": {"this_property": ["r²SCAN single point with band energies, 5 runs (20 atoms, 288 k-points, spin-polarised): from 69 s (bands at 182 k-points) to 3.1 min (bands at 320 k-points) on 16 vCPUs (AMD EPYC), summing to 9.2 min.", "BoltzTraP2, band interpolation and Boltzmann transport, 3 runs (20 atoms): from 5 s (22 bands, 64 irreducible k-points) to 7 s (24 bands, 448 irreducible k-points) on 4 vCPUs (AMD EPYC), summing to 18 s.", "Together these used 2.5 vCPU-hours."]}}